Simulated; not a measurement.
{"material": "amorphous SiO₂/largely crystalline HfO₂ with an oxide layer of 50% Al and 50% Eu", "family": "dipole layers between amorphous silica and largely crystalline hafnia", "design": {"dopant": "Eu", "codopant": "Al", "share": 50}, "added_cations_1e14_per_cm2": {"Al": 3.63, "Eu": 3.63}, "method": "Learned potentials made this structure. NEP89 quenched the two films, and PET-MAD relaxed them, and then, with every mass set to 25 u, melted the middle of the stack at 5000 K, held it at 3200 K for 4.5 ps, cooled it to 1400 K in 9 ps and then to 100 K, and relaxed it. r²SCAN in VASP at 420 eV (PAW, Γ point, dipole correction) then relaxed it for up to 12 steps, towards 0.12 eV/Å. Atoms tagged 0 stayed where the potentials put them, and those tagged 2 moved as one body. A threshold shift is the vacuum step of a blank, which is the same stack with a layer of HfO₂, less this stack's. The learned potential is poor for open 4f shells, so it melted Y in place of Eu, and only the DFT relaxation tells the two apart. There Eu is trivalent, with its 4f electrons held in the core, so their levels are left out of the gap. Our DFT code has no PAW file of Eu, Gd or Yb with 4f in the core, so VASP calculated these cells. The undoped ones are our DFT code's.", "check_against_measurements": "This method missed its check: for six elements, differences between mean shifts were 0.32 V off, where 0.25 was allowed and predicting no change gives 0.44. That supports a large change's direction, and not its size. The other quantities are unchecked. Measured with Al alone, in other stacks: +40 mV for each 10¹⁴/cm² (Suarez-Segovia et al., IEEE Electron Device Letters), and +0.12 V for 0.56 nm of its oxide (Zheng et al., IEEE Transactions on Electron Devices, 2022). No measured shift was compared for Eu.", "limits": "There is no silicon channel, gate metal or fixed charge, and the layer was put at the interface by hand. The potentials have no explicit long-range electrostatics. PET-MAD's energies favour large dipoles more than r²SCAN's do, so it probably exaggerates differences between layers. The slab's free faces can set its gap. The melt's height is fixed by an assumed volume for each oxide, which the added thickness mostly repeats.", "note": "This is one small glass. Its step scatters from glass to glass by 0.6 to 1.2 V, depending on the layer, so only the mean of many is a prediction. A state's shares are of its weight inside VASP's PAW spheres, and another division would give other shares.", "zero_of_the_shifts": "The blank only adds HfO₂ to HfO₂, which should shift nothing, yet its vacuum step lies 0.26 ± 0.05 V from that of the stack with no layer, for an unknown cause. So the zero of these shifts is unsure by about that much, and those from the blank were mostly more negative than the measured ones. This layer's mean shift is negative from the blank and positive from the stack with no layer, so the calculation doesn't show which way it moves a threshold.", "threshold_shift_of_all_cells_V": {"mean": -0.202, "standard_error": 0.072, "cells": 128, "mean_from_the_stack_with_no_layer": 0.062}, "r2SCAN": {"vacuum_step_hafnia_less_silica_eV": -0.38, "slab_gap_eV": 4.144, "highest_filled_state_shares": {"Si": 0.0, "O": 0.92, "Hf": 0.08, "Al": 0.0, "Eu": 0.0}, "lowest_empty_state_shares": {"Si": 0.0, "O": 0.11, "Hf": 0.88, "Al": 0.0, "Eu": 0.01}, "threshold_shift_V": -1.925, "largest_force_left_eV_per_angstrom": 0.118, "dopants": {"Al": {"effective_coordination_number": 3.93, "oxygen_bond_angstrom": 1.749, "share_of_its_oxygens_on_Si": 0.53, "share_of_its_oxygens_on_Hf": 0.53}, "Eu": {"effective_coordination_number": 5.55, "oxygen_bond_angstrom": 2.321, "share_of_its_oxygens_on_Si": 0.79, "share_of_its_oxygens_on_Hf": 0.37}}, "Si_O_Si_bridges": 36, "oxygens_on_one_Si": 23, "O_O_bonds": 0}, "structure_from_the_learned_potentials": {"cell_angstrom": [10.5, 10.5, 29.0], "elements": "Si O Si Si Si O O Si O O Si O O O O O Si O Si O O O O Si O Si Si O O O O Si O O O Si Si Si O O O Si Si Si Si O Si O O O O O O Si O O Si O O O O O O O O O Si O O Si O O Hf Hf O O O O Hf O Hf O O O O O O O Hf O O O O Hf Hf O O O Hf Hf O O Hf Hf O O O Hf O O O O O O O Hf Hf O Hf O O O O O O O O Hf O Hf O Hf Hf O O Hf O Hf O Hf O Hf Hf O O O O O Al O O O Eu Eu O O Eu O Al Eu Al O Al O", "tags": "00010100000110000111010101100011010000111011011010101100001101001110101121222121112211121121222212212221221122112221221111221112121121122122111111111111111111111111", "positions_angstrom": [[4.517, 4.554, 6.237], [3.075, 4.313, 6.931], [4.161, 9.939, 6.254], [7.518, 9.06, 12.475], [8.043, 7.101, 6.32], [4.429, 0.632, 10.232], [4.951, 3.144, 5.581], [3.866, 0.668, 8.735], [1.1, 3.578, 8.597], [8.564, 9.489, 8.686], [5.426, 1.963, 6.598], [10.263, 0.266, 10.054], [2.074, 9.868, 10.741], [9.339, 2.092, 8.326], [1.422, 2.11, 6.49], [8.844, 5.83, 5.724], [1.598, 0.598, 7.071], [10.063, 1.28, 15.598], [4.728, 9.916, 11.302], [8.732, 9.173, 11.428], [9.036, 8.365, 6.382], [2.724, 6.537, 10.711], [6.899, 2.22, 7.163], [6.888, 3.985, 14.718], [2.257, 0.732, 8.549], [4.28, 6.949, 10.76], [9.511, 9.284, 10.033], [7.51, 6.721, 7.818], [4.508, 1.939, 7.952], [8.569, 0.456, 6.429], [9.246, 5.825, 14.048], [8.046, 6.018, 12.895], [5.689, 4.797, 7.344], [3.609, 3.76, 16.568], [2.621, 10.382, 6.035], [6.006, 6.187, 8.116], [9.541, 4.578, 6.439], [8.461, 1.982, 6.944], [4.334, 8.55, 10.495], [5.402, 6.239, 9.723], [0.001, 8.032, 9.931], [9.264, 9.726, 7.219], [4.768, 2.67, 16.352], [4.343, 7.566, 14.166], [1.624, 3.633, 7.044], [3.855, 10.091, 12.649], [1.276, 0.629, 10.369], [5.227, 0.574, 5.783], [5.195, 8.885, 14.696], [0.638, 4.596, 6.18], [4.239, 1.11, 16.334], [5.017, 7.252, 7.396], [1.525, 2.063, 10.956], [0.527, 1.277, 14.232], [9.304, 4.631, 8.073], [4.519, 5.859, 5.246], [5.155, 7.275, 5.769], [0.322, 10.137, 7.263], [7.288, 7.488, 12.958], [7.739, 9.881, 13.826], [6.736, 7.377, 5.385], [4.372, 7.122, 12.559], [4.384, 8.617, 5.348], [4.37, 9.854, 7.894], [8.741, 5.926, 11.469], [5.508, 3.119, 14.973], [0.336, 5.651, 13.71], [8.979, 3.137, 5.922], [6.276, 9.731, 11.662], [10.008, 3.449, 8.958], [6.956, 4.846, 13.32], [9.896, 3.694, 10.51], [3.744, 2.893, 22.233], [2.11, 5.977, 19.652], [8.987, 1.482, 21.748], [3.746, 1.52, 23.708], [1.997, 4.011, 21.931], [8.988, 2.094, 17.967], [0.245, 2.896, 22.229], [7.155, 2.833, 20.098], [5.443, 3.774, 19.395], [0.213, 5.407, 20.072], [5.493, 1.482, 21.747], [3.742, 6.78, 23.679], [1.205, 5.518, 15.095], [2.14, 7.235, 18.101], [10.05, 9.206, 16.079], [1.999, 9.267, 21.919], [5.312, 10.429, 17.955], [0.705, 4.501, 12.617], [7.245, 4.341, 23.752], [5.906, 5.628, 18.325], [3.741, 4.338, 23.754], [0.248, 8.151, 22.2], [5.493, 5.489, 23.317], [8.993, 4.008, 21.937], [1.847, 9.586, 17.102], [3.75, 9.577, 23.738], [8.998, 0.226, 23.325], [0.166, 0.252, 17.317], [5.492, 4.008, 21.942], [0.247, 4.341, 23.746], [7.247, 8.147, 22.204], [5.368, 7.106, 19.606], [0.244, 6.78, 23.671], [5.49, 6.736, 21.726], [10.13, 3.904, 16.609], [10.132, 3.955, 18.692], [5.502, 9.265, 21.922], [1.997, 6.74, 21.721], [1.232, 10.352, 13.927], [5.633, 2.66, 17.755], [7.242, 1.523, 23.709], [0.249, 9.578, 23.738], [0.247, 1.522, 23.699], [8.28, 1.094, 19.589], [3.749, 8.148, 22.201], [7.242, 6.781, 23.68], [6.109, 6.587, 16.562], [8.973, 9.999, 18.32], [6.582, 0.244, 19.39], [1.423, 1.996, 17.587], [8.989, 6.737, 21.722], [7.251, 9.578, 23.743], [4.063, 5.398, 19.858], [3.779, 2.811, 20.037], [0.478, 8.001, 20.083], [1.996, 5.489, 23.31], [4.71, 6.393, 15.197], [7.242, 2.894, 22.235], [0.292, 2.651, 20.102], [9.188, 6.744, 19.614], [8.994, 5.488, 23.312], [6.662, 0.037, 16.533], [5.28, 8.343, 17.942], [5.5, 0.226, 23.326], [2.001, 1.484, 21.746], [1.669, 3.701, 16.257], [8.997, 9.266, 21.92], [2.0, 0.226, 23.324], [7.293, 7.663, 20.027], [2.108, 1.722, 19.496], [2.094, 9.056, 19.133], [8.512, 5.035, 18.925], [1.596, 4.561, 18.2], [9.655, 7.266, 17.726], [0.809, 0.128, 19.334], [0.679, 6.982, 12.821], [8.78, 8.656, 17.138], [3.596, 8.01, 20.124], [7.441, 8.052, 16.154], [7.06, 5.052, 15.927], [3.257, 10.447, 14.72], [1.061, 7.614, 16.229], [1.778, 2.238, 14.771], [2.811, 8.128, 14.471], [2.174, 8.41, 12.231], [10.196, 1.895, 13.027], [9.035, 2.602, 16.205], [0.215, 6.066, 10.755], [0.308, 2.98, 11.862], [3.452, 0.155, 19.073], [6.805, 9.469, 15.198], [8.028, 2.889, 14.887]]}, "structure_after_r2SCAN": {"cell_angstrom": [10.5, 10.5, 29.0], "elements": "Si O Si Si Si O O Si O O Si O O O O O Si O Si O O O O Si O Si Si O O O O Si O O O Si Si Si O O O Si Si Si Si O Si O O O O O O Si O O Si O O O O O O O O O Si O O Si O O Hf Hf O O O O Hf O Hf O O O O O O O Hf O O O O Hf Hf O O O Hf Hf O O Hf Hf O O O Hf O O O O O O O Hf Hf O Hf O O O O O O O O Hf O Hf O Hf Hf O O Hf O Hf O Hf O Hf Hf O O O O O Al O O O Eu Eu O O Eu O Al Eu Al O Al O", "tags": "00010100000110000111010101100011010000111011011010101100001101001110101121222121112211121121222212212221221122112221221111221112121121122122111111111111111111111111", "positions_angstrom": [[4.517, 4.554, 6.237], [3.075, 4.313, 6.931], [4.161, 9.939, 6.254], [7.731, 8.953, 12.377], [8.043, 7.101, 6.32], [4.563, 0.599, 10.182], [4.951, 3.144, 5.581], [3.866, 0.668, 8.735], [1.1, 3.578, 8.597], [8.564, 9.489, 8.686], [5.426, 1.963, 6.598], [10.368, 0.201, 9.986], [2.216, 9.834, 10.635], [9.339, 2.092, 8.326], [1.422, 2.11, 6.49], [8.844, 5.83, 5.724], [1.598, 0.598, 7.071], [10.392, 1.085, 15.454], [4.941, 9.881, 11.239], [8.963, 9.019, 11.358], [9.036, 8.365, 6.382], [2.887, 6.495, 10.649], [6.899, 2.22, 7.163], [7.268, 3.815, 14.513], [2.257, 0.732, 8.549], [4.435, 6.912, 10.757], [9.633, 9.213, 9.927], [7.51, 6.721, 7.818], [4.508, 1.939, 7.952], [8.569, 0.456, 6.429], [9.507, 5.702, 13.92], [8.317, 5.926, 12.756], [5.689, 4.797, 7.344], [3.979, 3.559, 16.294], [2.621, 10.382, 6.035], [6.006, 6.187, 8.116], [9.541, 4.578, 6.439], [8.461, 1.982, 6.944], [4.494, 8.511, 10.471], [5.524, 6.195, 9.713], [0.126, 7.986, 9.662], [9.264, 9.726, 7.219], [5.197, 2.522, 16.179], [4.659, 7.426, 14.07], [1.624, 3.633, 7.044], [4.107, 10.056, 12.606], [1.382, 0.575, 10.272], [5.227, 0.574, 5.783], [5.511, 8.751, 14.586], [0.638, 4.596, 6.18], [4.708, 0.955, 16.272], [5.017, 7.252, 7.396], [1.674, 2.026, 10.796], [0.818, 1.059, 14.081], [9.304, 4.631, 8.073], [4.519, 5.859, 5.246], [5.155, 7.275, 5.769], [0.322, 10.137, 7.263], [7.512, 7.376, 12.865], [8.012, 9.777, 13.71], [6.736, 7.377, 5.385], [4.658, 6.999, 12.466], [4.384, 8.617, 5.348], [4.37, 9.854, 7.894], [9.018, 5.917, 11.335], [5.923, 2.905, 14.774], [0.592, 5.494, 13.57], [8.979, 3.137, 5.922], [6.504, 9.659, 11.556], [10.008, 3.449, 8.958], [7.276, 4.693, 13.124], [9.922, 3.568, 10.514], [4.177, 2.665, 22.013], [2.52, 5.808, 19.437], [9.421, 1.254, 21.527], [4.18, 1.293, 23.487], [2.43, 3.783, 21.71], [9.409, 1.881, 17.802], [0.679, 2.669, 22.008], [7.58, 2.624, 19.899], [5.875, 3.614, 19.229], [0.643, 5.207, 19.847], [5.926, 1.255, 21.527], [4.175, 6.553, 23.458], [1.514, 5.293, 14.908], [2.555, 7.071, 17.885], [10.377, 9.07, 15.954], [2.432, 9.04, 21.699], [5.733, 10.22, 17.836], [0.94, 4.362, 12.471], [7.678, 4.114, 23.531], [6.346, 5.457, 18.164], [4.174, 4.111, 23.533], [0.681, 7.923, 21.979], [5.926, 5.261, 23.096], [9.426, 3.78, 21.716], [2.227, 9.457, 16.889], [4.184, 9.349, 23.517], [9.431, -0.001, 23.104], [0.522, 0.09, 17.179], [5.926, 3.781, 21.721], [0.68, 4.113, 23.526], [7.681, 7.92, 21.983], [5.781, 6.91, 19.421], [0.677, 6.553, 23.451], [5.923, 6.508, 21.505], [10.516, 3.693, 16.434], [10.569, 3.746, 18.508], [5.935, 9.038, 21.702], [2.43, 6.513, 21.5], [1.474, 10.11, 13.767], [6.086, 2.63, 17.549], [7.675, 1.295, 23.488], [0.682, 9.351, 23.517], [0.68, 1.294, 23.478], [8.687, 0.9, 19.429], [4.182, 7.921, 21.98], [7.675, 6.553, 23.459], [6.49, 6.405, 16.396], [9.368, 9.809, 18.214], [6.99, 0.044, 19.25], [1.812, 1.825, 17.419], [9.422, 6.51, 21.501], [7.684, 9.35, 23.522], [4.46, 5.211, 19.637], [4.213, 2.604, 19.812], [0.928, 7.771, 19.861], [2.429, 5.261, 23.089], [5.063, 6.238, 15.066], [7.675, 2.667, 22.014], [0.739, 2.448, 19.903], [9.594, 6.514, 19.415], [9.428, 5.261, 23.092], [7.113, -0.169, 16.453], [5.691, 8.158, 17.779], [5.933, -0.001, 23.106], [2.434, 1.257, 21.525], [2.043, 3.511, 16.071], [9.43, 9.038, 21.7], [2.433, -0.001, 23.103], [7.716, 7.449, 19.819], [2.542, 1.513, 19.306], [2.512, 8.862, 18.922], [8.937, 4.807, 18.749], [2.005, 4.399, 17.959], [9.978, 7.089, 17.543], [1.244, -0.072, 19.147], [0.923, 6.857, 12.736], [9.108, 8.507, 17.002], [3.998, 7.799, 19.914], [7.801, 7.864, 15.982], [7.403, 4.882, 15.728], [3.533, 10.321, 14.754], [1.378, 7.415, 16.037], [2.115, 1.963, 14.623], [3.135, 7.966, 14.409], [2.33, 8.453, 12.251], [10.485, 1.692, 12.891], [9.387, 2.421, 16.049], [0.527, 6.024, 10.563], [0.465, 2.866, 11.755], [3.866, -0.059, 18.881], [7.133, 9.296, 15.086], [8.451, 2.764, 14.685]]}, "run_times": ["melt and quench of 2 cells with the learned potential PET-MAD, 64 runs (164 atoms): 2,429 to 6,359 s each on 4 vCPUs (AMD EPYC, Intel Xeon).", "r²SCAN relaxation in VASP, 128 runs (164 atoms): 1,006 to 4,947 s each on 16 vCPUs (AMD EPYC, Intel Xeon).", "HSE06 single point in VASP, 4 runs (164 atoms): 1,212 to 1,855 s each on 16 vCPUs (AMD EPYC)."]}